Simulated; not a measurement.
{"formula": "ZnFeVO4", "space_group": "C2/m", "property": "Bader charges", "method": {"name": "r²SCAN+U (U = 2.5 eV on Fe and 1 eV on V), with Bader's analysis of the density", "program": "our DFT code", "known_error": "In our tests on over 100 crystals, our DFT code's and VASP's mean charges of an element differed by 0.01 e in the median, and by about 0.3 e at most, in perchlorates, where our DFT code's match a calculation with all the electrons."}, "notes": ["A Bader charge is not an oxidation state: in a salt it's usually smaller, and in an alloy it also counts how the atoms share the space.", "Our own script averages the atoms' charges, and gives any maximum of the density on a bond between two like atoms of a non-metal or metalloid to those atoms.", "The remaining notes are on the crystal's structure and ground state.", "In our tests on oxides, the gap in r²SCAN with a U missed measured ones by 0.5 eV on average, and was about as often too wide as too narrow.", "r²SCAN+U can choose the wrong magnetic order, or give one to a crystal that really has none.", "With a U, an order of the d orbitals can distort a crystal far more than it really does."], "values": {"mean_charges_e": {"Zn": 1.35, "Fe": 1.89, "V": 1.96, "O": -1.3}, "mean_basin_volumes_Å3": {"Zn": 10.7, "Fe": 7.6, "V": 7.7, "O": 12.2}}, "structure": {"cell": {"a": 10.316, "b": 5.957, "c": 5.931, "beta": 124.89}, "sites": [["Zn", "4i", 0.3743, 0, 0.6227], ["Fe", "4e", 0.25, 0.25, 0], ["V", "2a", 0, 0, 0], ["V", "2c", 0, 0, 0.5], ["O", "4i", 0.2354, 0, 0.7512], ["O", "4i", 0.2422, 0, 0.2208], ["O", "8j", 0.0087, 0.2289, 0.7627]], "relaxed_in": "r²SCAN+U (U = 2.5 eV on Fe and 1 eV on V)", "starting_structure": "a calculated one from the Alexandria database"}, "ground_state": {"method": "r²SCAN+U", "program": "our DFT code", "energy_above_hull_meV_per_atom": 0, "magnetic_order": "ferrimagnetic"}, "notes_on_the_results": {"notes": ["The remaining notes are on the crystal's structure and ground state.", "The crystal's structure is within 0.1 Å of space group Imma.", "The crystal's relaxation began in space group Imma with 14 atoms in the primitive cell, and didn't keep that symmetry."]}, "run_times": {"this_property": ["Our DFT code, r²SCAN+U single point with Bader charges (14 atoms, 294 k-points, spin-polarised): 31 s on 16 vCPUs (AMD EPYC)."]}}